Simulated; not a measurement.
{"material": "P4/nmm HfSiS(001) on I4/mmm NbGa₃(001)", "family": "joints between two conductors", "design": {"substrate": "NbGa3", "film": "HfSiS", "fit": 1}, "method": "One abrupt interface between two stoichiometric slabs in vacuum, at 0 K, with the film strained to the substrate. Indices are on the axes of each space group's standard setting. Each crystal was relaxed beforehand in r²SCAN+rVV10 in VASP. The learned potential PET-MAD ranked its faces and endings, and with D3 chose the arrangement, and but for magnetic metals and some other magnets set the film's thinning and inner displacements and each slab's far face, which DFT holds as they are. r²SCAN+rVV10 in our DFT code (PAW, 480 eV, dipole correction) relaxed up to 6 Å on each side of the interface, and the same atoms of each slab alone, for up to three pairs of endings. The values are those of the pair with the highest work of separation less the cost of its two cuts, which is the potential's less what the bare slabs gain in DFT.", "check_against_measurements": {"summary": "The works were compared with published values for 30 pairs. The 6 pairs of solid elements, whose values rest on estimated surface energies, were 0.27 J/m² off (root mean square), but the 24 of a metal on a carbide, nitride or boride, mostly measured as liquid drops and then raised by 28% (the median by which the solid metals' calculated surface energies exceed their liquids' measured surface tensions), were 1.3 J/m² too high on average, and their differences hardly beat predicting none (1.15 against 1.26 J/m²). The work functions of 41 faces, nearly all of elements, were 0.31 eV off, and 0.11 eV too low on average. Works between other compounds, and the distance, are unchecked. About a fifth of the library was added after this comparison: most of its magnets, ordered alloys and semimetals, every crystal of over 24 atoms, and those with Pr, Nd or a noble gas.", "properties": {"work of separation": {"bar": "missed, with an error in a change of 1.18 J/m², against a bar of 0.45 and 1.44 for predicting no change", "least_change_taken_as_resolved": "1.45 J/m²"}, "contact potential": {"bar": "missed, with an error in a change of 0.41 eV, against a bar of 0.30 and 0.82 for predicting no change", "least_change_taken_as_resolved": "0.45 eV"}}}, "warnings": ["Nothing tests how far the two crystals would react in time, or whether this interface could be grown. Other faces, endings or oxygen contents can give very different values."], "caution": "Some of these results are doubtful; see the notes after them.", "substrate": {"formula": "NbGa3", "space_group": "I4/mmm", "lattice_lengths_A": [3.779, 3.779, 8.69], "face": "(001)", "cells_in_the_ending": 1, "outer_planes_before_relaxing": "NbGa, Ga₂ at 2.2 Å", "on_the_relaxed_bare_face": "each element's outermost atom lies at a depth of 0.0 Å for Ga and 0.5 Å for Nb", "bare_work_function_eV": 4.41}, "film": {"formula": "HfSiS", "space_group": "P4/nmm", "lattice_lengths_A": [3.515, 3.515, 7.999], "face": "(001)", "cells_in_the_ending": 1, "outer_planes_before_relaxing": "S, Hf at 0.9 Å", "on_the_relaxed_bare_face": "each element's outermost atom lies at a depth of 0.0 Å for S, 1.1 Å for Hf and 3.2 Å for Si", "note": "The lattice lengths are the unstrained crystal's, and the bare levels the strained film's.", "bare_work_function_eV": 4.7}, "fit": "5 cells of HfSiS(001) on 4 of NbGa₃(001), with [2-10] along [100], in 57.1 Å² and 108 atoms; the film is strained by −3.8% and −3.8% in the plane and +4.6% along its normal", "values": {"work_of_separation_J_per_m2": 0.77, "shortest_distance_across_A": 2.48, "contact_potential_eV": 0.29}, "standard_errors": {}, "definitions": {"work_of_separation_J_per_m2": "The energy to part the interface into two relaxed slabs, with the film still strained.", "shortest_distance_across_A": "The shortest distance between an atom of the substrate and one of the film.", "contact_potential_eV": "The film's work function less the substrate's, on the bare faces that join."}, "search": ["the learned potential PET-MAD, with D3's dispersion, relaxed 32 placings of 2 pairs of endings, and has a work of separation of 1.35 J/m² for this one", "NbGa₃ ends, before relaxing and in one cell of its face, in NbGa, Ga₂ at 2.2 Å", "HfSiS ends, before relaxing and in one cell of its face, in S, Hf at 0.9 Å"], "other_endings": ["in the same DFT with NbGa₃ ending in Ga₂, NbGa at 2.2 Å, which ranks 0.31 J/m² behind: contact potential +0.06 eV and work of separation 0.54 J/m², with a bare work function of 4.64 eV for NbGa₃ and S–Ga nearest across (its joined cell's furthest atom, of Ga, moved 0.22 Å)"], "bonding": "shortest distance across 2.48 Å (S–Nb, the film's atom first); contacts within 1.17 times their covalent radii and 0.7 Å of both atoms' shortest: S–Nb 8.8 per nm² at 2.48–2.70 Å, S–Ga 7.0 per nm² at 2.62–2.64 Å, Hf–Nb 1.8 per nm² at 3.63 Å", "structure": {"cell_A": [[7.558, 0.0, 0.0], [0.0, 7.558, 0.0], [0.0, 0.0, 40.96]], "symbols": "Ga Ga Nb Ga Ga Ga Nb Ga Ga Ga Nb Ga Ga Ga Nb Ga Ga Ga Nb Ga Ga Ga Nb Ga Ga Ga Nb Ga Ga Ga Nb Ga Ga Ga Nb Ga Ga Ga Nb Ga Ga Ga Nb Ga Ga Ga Nb Ga S Hf Si Si Hf S S Hf Si Si Hf S S Hf Si Si Hf S S Hf Si Si Hf S S Hf Si Si Hf S S Hf Si Si Hf S S Hf Si Si Hf S S Hf Si Si Hf S S Hf Si Si Hf S S Hf Si Si Hf S", "substrate_atoms": 48, "positions_from_the_learned_potential_A": [[1.89, 3.78, 6.53], [3.78, 1.9, 6.54], [3.78, 3.78, 8.86], [1.9, 1.89, 8.7], [3.78, 1.89, 10.96], [1.89, 3.78, 10.96], [1.89, 1.89, 13.16], [3.78, 3.78, 13.15], [1.88, 3.78, 15.31], [3.77, 1.89, 15.31], [0.0, 7.53, 17.63], [1.88, 1.84, 17.49], [1.89, 0.0, 6.53], [3.78, 5.68, 6.54], [3.78, 7.56, 8.86], [1.9, 5.67, 8.7], [3.78, 5.67, 10.96], [1.89, 0.0, 10.96], [1.89, 5.67, 13.16], [3.78, 0.0, 13.11], [1.89, 7.55, 15.31], [3.79, 5.67, 15.31], [0.0, 3.79, 17.33], [1.95, 5.66, 17.48], [5.66, 3.78, 6.53], [0.0, 1.9, 6.54], [0.0, 3.78, 8.86], [5.67, 1.89, 8.7], [0.0, 1.89, 10.96], [5.67, 3.78, 10.96], [5.67, 1.89, 13.16], [0.0, 3.78, 13.1], [5.68, 3.78, 15.31], [0.0, 1.9, 15.31], [3.78, 0.0, 17.31], [5.65, 1.88, 17.5], [5.66, 0.0, 6.53], [0.0, 5.68, 6.54], [0.0, 7.56, 8.86], [5.67, 5.67, 8.7], [0.0, 5.67, 10.96], [5.67, 0.0, 10.96], [5.67, 5.67, 13.16], [0.0, 0.0, 13.15], [5.67, 0.01, 15.31], [0.0, 5.66, 15.31], [3.78, 3.76, 17.63], [5.66, 5.7, 17.49], [3.03, 5.25, 34.43], [5.29, 4.5, 33.39], [4.54, 6.01, 31.25], [3.78, 3.74, 31.25], [3.03, 5.25, 29.1], [5.3, 4.49, 28.12], [3.03, 5.25, 26.04], [5.29, 4.49, 25.06], [4.53, 6.0, 22.91], [3.78, 3.74, 22.91], [3.02, 5.26, 20.77], [5.28, 4.46, 19.76], [4.54, 2.23, 34.43], [6.81, 1.47, 33.39], [6.05, 2.98, 31.25], [5.29, 0.72, 31.25], [4.54, 2.23, 29.1], [6.81, 1.47, 28.12], [4.54, 2.22, 26.04], [6.8, 1.47, 25.06], [6.05, 2.97, 22.91], [5.3, 0.71, 22.91], [4.54, 2.22, 20.77], [6.85, 1.46, 19.76], [0.0, 3.74, 34.43], [2.27, 2.98, 33.39], [1.51, 4.5, 31.25], [0.76, 2.23, 31.25], [0.0, 3.74, 29.1], [2.27, 2.98, 28.12], [0.0, 3.74, 26.04], [2.27, 2.98, 25.06], [1.51, 4.5, 22.91], [0.76, 2.23, 22.91], [0.0, 3.74, 20.79], [2.28, 3.03, 19.77], [1.52, 0.72, 34.43], [3.78, 7.52, 33.39], [3.03, 1.47, 31.25], [2.27, 6.76, 31.25], [1.52, 0.71, 29.1], [3.78, 7.52, 28.12], [1.51, 0.71, 26.04], [3.78, 7.52, 25.06], [3.03, 1.47, 22.91], [2.27, 6.77, 22.91], [1.52, 0.72, 20.77], [3.78, 7.52, 19.8], [6.05, 6.76, 34.43], [0.76, 6.01, 33.39], [0.0, 7.52, 31.25], [6.8, 5.25, 31.25], [6.05, 6.76, 29.1], [0.76, 6.01, 28.12], [6.05, 6.76, 26.04], [0.76, 6.0, 25.06], [0.0, 7.52, 22.91], [6.8, 5.25, 22.91], [6.04, 6.76, 20.77], [0.71, 6.01, 19.75]], "relaxed_positions_A": [[1.89, 3.78, 6.53], [3.78, 1.9, 6.54], [3.78, 3.78, 8.86], [1.9, 1.89, 8.7], [3.78, 1.89, 10.96], [1.89, 3.78, 10.96], [1.9, 1.88, 13.17], [3.78, 3.78, 13.15], [1.88, 3.77, 15.33], [3.79, 1.89, 15.36], [0.0, 7.54, 17.73], [1.88, 1.85, 17.56], [1.89, 0.0, 6.53], [3.78, 5.68, 6.54], [3.78, 7.56, 8.86], [1.9, 5.67, 8.7], [3.78, 5.67, 10.96], [1.89, 0.0, 10.96], [1.9, 5.67, 13.17], [3.78, -0.0, 13.14], [1.89, 7.57, 15.36], [3.77, 5.67, 15.36], [0.0, 3.79, 17.29], [1.94, 5.66, 17.56], [5.66, 3.78, 6.53], [0.0, 1.9, 6.54], [0.0, 3.78, 8.86], [5.67, 1.89, 8.7], [0.0, 1.89, 10.96], [5.67, 3.78, 10.96], [5.67, 1.89, 13.17], [0.0, 3.78, 13.11], [5.68, 3.79, 15.33], [-0.01, 1.9, 15.33], [3.78, -0.0, 17.42], [5.64, 1.89, 17.56], [5.66, 0.0, 6.53], [0.0, 5.68, 6.54], [0.0, 7.56, 8.86], [5.67, 5.67, 8.7], [0.0, 5.67, 10.96], [5.67, 0.0, 10.96], [5.67, 5.67, 13.17], [0.0, -0.0, 13.15], [5.67, -0.01, 15.36], [0.01, 5.66, 15.32], [3.78, 3.76, 17.73], [5.67, 5.7, 17.56], [3.03, 5.26, 34.58], [5.29, 4.5, 33.54], [4.54, 6.01, 31.4], [3.78, 3.74, 31.4], [3.03, 5.25, 29.25], [5.29, 4.5, 28.27], [3.02, 5.25, 26.19], [5.29, 4.5, 25.21], [4.53, 6.0, 23.05], [3.78, 3.74, 23.04], [3.03, 5.26, 20.89], [5.26, 4.45, 19.85], [4.54, 2.23, 34.58], [6.8, 1.48, 33.54], [6.05, 2.99, 31.4], [5.29, 0.72, 31.4], [4.54, 2.23, 29.25], [6.81, 1.48, 28.27], [4.54, 2.23, 26.19], [6.8, 1.47, 25.21], [6.05, 2.98, 23.04], [5.3, 0.71, 23.05], [4.53, 2.22, 20.89], [6.85, 1.44, 19.86], [0.0, 3.74, 34.58], [2.27, 2.99, 33.54], [1.51, 4.5, 31.4], [0.76, 2.23, 31.4], [0.0, 3.74, 29.25], [2.27, 2.99, 28.27], [0.0, 3.74, 26.19], [2.27, 2.98, 25.21], [1.51, 4.5, 23.04], [0.77, 2.23, 23.04], [0.0, 3.74, 20.91], [2.3, 3.04, 19.86], [1.51, 0.72, 34.58], [3.78, 7.52, 33.54], [3.02, 1.48, 31.4], [2.27, 6.77, 31.4], [1.51, 0.72, 29.25], [3.78, 7.52, 28.27], [1.51, 0.72, 26.19], [3.78, 7.52, 25.21], [3.03, 1.48, 23.05], [2.26, 6.77, 23.05], [1.52, 0.71, 20.89], [3.78, 7.52, 19.9], [6.05, 6.77, 34.58], [0.76, 6.01, 33.54], [0.0, 7.52, 31.4], [6.8, 5.25, 31.4], [6.05, 6.76, 29.25], [0.76, 6.01, 28.27], [6.05, 6.76, 26.19], [0.76, 6.01, 25.21], [0.0, 7.52, 23.04], [6.8, 5.25, 23.04], [6.04, 6.77, 20.89], [0.7, 6.03, 19.85]], "largest_force_eV_per_A": 0.02}, "notes_on_the_results": {"warnings": ["HfSiS has few states at its Fermi level, which its faces, strain or doping can therefore move, and it's calculated without spin–orbit coupling."]}, "run_times": ["structure search with the learned potential PET-MAD and D3 (108 atoms): 100 s on 16 vCPUs (AMD EPYC).", "r²SCAN+rVV10 relaxation of a slab in our DFT code, 5 runs (48 to 108 atoms): 73 to 315 s each on 16 vCPUs (Intel Xeon).", "r²SCAN+rVV10 single point of a slab in our DFT code, 2 runs (108 atoms): 375 to 428 s each on 60 vCPUs (AMD EPYC).", "r²SCAN+rVV10 single point of a slab in our DFT code, 3 runs (48 to 60 atoms): 133 to 321 s each on 16 vCPUs (Intel Xeon)."]}